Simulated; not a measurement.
{"step": "SiHCH3* → SiCH3* + H*", "face": "CoSi₂(110)", "about": "Part of a network of reactions for the thermal atomic layer deposition of CoSi2 on itself. The slab was cut from the crystal at rev-vdW-DF2's lattice (a = 5.349 Å), and is 7.6 Å thick, with its lowest 60% of atoms held and Co and Si outermost. In rev-vdW-DF2 its surface energy is 16% above that of the lowest face that was tried, (111), at chemical potentials midway between those of the film's equilibria with its two neighbouring solids. In rev-vdW-DF2's tests of this slab with Cl, CO and an adatom, a finer k-mesh than the energies' moved an energy of adsorption by up to 0.03 eV (1.8%), a wider cell (where the site was the same) by 0.02 eV (1.3%), and more held layers by 0.03 eV (1.8%), where the percentages are of those energies' mean size.", "method": "Plane-wave PAW DFT in our DFT code. rev-vdW-DF2 made the structures and vibrations, from starts that learned potentials proposed, and r²SCAN+rVV10, optB88-vdW and RPBE are single points on those structures. optB88-vdW is close kin to rev-vdW-DF2, so their agreement shows little, and RPBE has no dispersion, so it binds large fragments too weakly. A star marks what is adsorbed. Each fragment is alone in its cell on a clean face, where a film that grows is crowded and rough. Energies are electronic, with no zero-point energy unless they say so. The slab is Co30Si60, with its lowest 54 atoms held, in a cell of 1.21 nm² by 25 Å, with a dipole correction. Its k-mesh is 2×2 shifted for structures and 3×3 shifted for energies, which are extrapolated from a Gaussian smearing of 0.2 eV. Each energy had a search for lower electronic states. rev-vdW-DF2's also tested for a magnet, and the other methods have spin only where it found one. Wavenumbers are with the slab held still, so by the reduced mass the stretch of a bond to one of its atoms is too low, by up to about half where that atom is much the lighter. Reactants and products are each at their lowest found, and apart, from runs that aren't among those timed here. Atoms count as bonded within 1.22 times the sum of their covalent radii plus 0.1 Å, and hollows of different stacking aren't told apart.", "search": "The learned potential PET-MAD began 18 scans and 40 guesses with the bonds half made, and refined the lowest, which it also tried at 24 other places. Another learned potential climbed from 32 copies of the lowest tops. DFT tried 2 of the lowest paths, and a lower one may exist. Moves between sites and conformers are taken to be faster than the step. One calculator jumped between all these structures, which is the likely cause of any warning on its trajectory's energy.", "known_errors": ["Against 15 barriers of small molecules on Ru, Rh, Ir and NiAl, derived from measurements (three are those of functionals that match molecular beams, one of them RPBE), the mean absolute error was 0.41 eV (46% of the mean size) in rev-vdW-DF2, 0.50 (55%) in r²SCAN+rVV10, 0.35 (39%) in optB88-vdW and 0.16 (18%) in RPBE. On average rev-vdW-DF2 put the 7 from the gas 0.56 eV (77%) too low, the 5 splittings on the surface 0.29 eV (31%) too low and the 3 recombinations 0.28 eV (22%) too high. In rev-vdW-DF2, 29 differences between them of over 0.2 eV (0.87 on average) were 58% off, and 86% had the right sign. So rev-vdW-DF2 missed our pass mark (0.2 eV and 25%, with differences under 50% off and 85% right in sign). RPBE met it. Trends between faces are barely tested. No measured case had a halogen, a precursor or a large ligand, or was on Mo or a silicide.", "A random 162 steps were searched again on PET-MAD alone, about three times as hard and from another seed. In rev-vdW-DF2 its top was over 0.1 eV lower (about 14% of a typical barrier) in 24, and that much higher in 11. Only 10 of the lower ones were converged saddles that lead to the products, and those were at most 0.5 eV lower.", "As a test of the program alone, VASP made r²SCAN+rVV10 single points on the same structures for 1099 steps of smaller fragments without spin. Its barriers differed from our DFT code's by a mean 0.004 eV (0.6% of their mean size), and by at most 0.03."], "outcome": "The top is a saddle that was converged on DFT's forces, with a negative curvature along its mode. DFT relaxations from its two sides gave the structures before and after it. Those could stop at 0.05 eV/Å, so either may be a shelf and no true minimum.", "top_above_the_reactants_eV": {"rev-vdW-DF2": 0.16, "r²SCAN+rVV10": 0.08, "optB88-vdW": 0.15, "RPBE": 0.09, "range": "0.08 eV, 67% of their mean size (0.08 eV without RPBE)"}, "reaction_energy_eV": {"rev-vdW-DF2": -0.33, "r²SCAN+rVV10": -0.48, "optB88-vdW": -0.24, "RPBE": -0.35, "range": "0.24 eV, 69% of their mean size (0.24 eV without RPBE)", "signs": "agree"}, "rates": {"about": "By transition-state theory, at kT/h over the highest in free energy of the top and the two sides, with no tunnelling, diffusion or count of equivalent paths. Where two fragments meet, a constant is per site, and is to be multiplied by both coverages. The adsorbate's atoms vibrate harmonically on a rigid slab, with imaginary modes and those under 50 cm⁻¹ raised to that, which understates the entropy of what is loosely bound.", "°C": [200, 300, 400], "forward": {"rev-vdW-DF2_zero_point_change_to_the_top_eV": -0.04, "rev-vdW-DF2_prefactor_over_the_top_at_300_°C_per_s": "1.2e+13", "log10_rate_constant_per_s": {"rev-vdW-DF2": [11.8, 12.1, 12.3], "r²SCAN+rVV10": [12.6, 12.8, 12.9], "optB88-vdW": [11.9, 12.1, 12.3], "RPBE": [12.5, 12.7, 12.8], "range": [0.8, 0.7, 0.6], "range_without_RPBE": [0.8, 0.7, 0.6]}}, "backward": {"rev-vdW-DF2_zero_point_change_to_the_top_eV": -0.02, "rev-vdW-DF2_prefactor_over_the_top_at_300_°C_per_s": "5.0e+12", "log10_rate_constant_per_s": {"rev-vdW-DF2": [7.7, 8.6, 9.3], "r²SCAN+rVV10": [6.9, 8.0, 8.7], "optB88-vdW": [8.7, 9.5, 10.0], "RPBE": [8.2, 9.1, 9.6], "range": [1.8, 1.5, 1.3], "range_without_RPBE": [1.8, 1.5, 1.3]}}}, "in_rev-vdW-DF2": {"apart": {"SiHCH3*": "Si to 1 Co and 2 Si; H to 1 Co", "SiCH3*": "Si to 2 Co and 4 Si", "H*": "H to 1 Co and 1 Si"}, "along_the_path": {"before": {"eV_against_the_top_on_the_structures_mesh": -0.04, "parting_Si5–H6_Å": 1.84, "bonded": "Si to 2 Co and 2 Si; H to 1 Co"}, "top": {"eV_against_the_top_on_the_structures_mesh": 0.0, "parting_Si5–H6_Å": 2.31, "bonded": "Si to 2 Co and 2 Si; H to 1 Co"}, "after": {"eV_against_the_top_on_the_structures_mesh": -0.12, "parting_Si5–H6_Å": 2.89, "bonded": "Si to 2 Co and 2 Si; H to 1 Co and 1 Si"}}, "at_the_top": {"bonds_to_the_slab_Å": {"Si5–Si(s)": [2.27, 2.28], "Si5–Co(s)": [2.3, 2.43], "H6–Co(s)": [1.52]}, "own_bonds_Å": {"C1–H2": 1.1, "C1–H3": 1.1, "C1–H4": 1.1, "C1–Si5": 1.87}, "bader_charge_e": 0.26, "bader_charges_e": {"C1": -0.72, "H2": 0.04, "H3": 0.04, "H4": 0.04, "Si5": 1.03, "H6": -0.19}, "work_function_eV": {"clean": 5.09, "with_it": 4.53}, "d_band_centre_of_the_bonded_atoms_when_clean_eV": -1.17, "largest_move_of_a_slab_atom_Å": 0.27, "wavenumbers_cm-1": "342i 73 96 108 196 289 295 418 722 744 769 1219 1391 1400 1831 2952 3033 3049", "structure_Å": "C1 0.00 0.00 3.47; H2 -0.21 1.01 3.85; H3 -0.78 -0.69 3.82; H4 0.97 -0.34 3.85; Si5 0.03 -0.02 1.60; H6 0.32 -2.30 1.49; Co(s) -0.60 1.76 0.07; Co(s) 0.60 -1.70 0.13; Si(s) 1.50 0.58 -0.02; Si(s) -1.52 -0.43 -0.02"}}, "run_times": ["a search for a fragment's poses with the learned potential PET-MAD (96 atoms): 315 s on 16 vCPUs (AMD EPYC).", "a search for a step's saddles with the learned potential PET-MAD (96 atoms): 1,424 s on 16 vCPUs (Intel Xeon).", "rev-vdW-DF2 search for a saddle and its ends in our DFT code, with the learned potential PET-MAD choosing the steps (96 atoms): 510 s on 16 vCPUs (AMD EPYC).", "rev-vdW-DF2 relaxation of a slab in our DFT code (90 atoms): 25 s on 16 vCPUs (AMD EPYC).", "rev-vdW-DF2 single point on a slab in our DFT code, with a search for lower electronic states, 3 runs (90 to 96 atoms): 59 to 470 s each on 16 vCPUs (AMD EPYC, Intel Xeon).", "r²SCAN+rVV10 single point on a slab in our DFT code, with a search for lower electronic states, 2 runs (90 to 96 atoms): 132 to 266 s each on 16 vCPUs (AMD EPYC, Intel Xeon).", "optB88-vdW single point on a slab in our DFT code, with a search for lower electronic states, 2 runs (90 to 96 atoms): 75 to 154 s each on 16 vCPUs (AMD EPYC, Intel Xeon).", "RPBE single point on a slab in our DFT code, with a search for lower electronic states, 2 runs (90 to 96 atoms): 38 to 62 s each on 16 vCPUs (AMD EPYC, Intel Xeon).", "searches for saddles and their ends with a learned potential, and not DFT (96 atoms): 31 s on one shared H100.", "rev-vdW-DF2 force constants of an adsorbate by finite differences in our DFT code (96 atoms): 757 s on 16 vCPUs (Intel Xeon)."]}